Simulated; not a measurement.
{"formula": "CeNiPaS4", "space_group": "P-1", "property": "effective masses", "method": {"name": "r²SCAN without spin–orbit coupling or phonons, as the bare bands' conductivity masses, averaged over each edge's carriers at 300 K", "program": "The DFT code and BoltzTraP2 26.3.1", "known_error": "Our tests don't cover masses that fail their checks, or that are from a gap under 0.1 eV."}, "notes": ["Carrier masses, by BoltzTraP2 on the DFT code's bands in r²SCAN without spin–orbit coupling, whose gap is 0.07 eV. They are averaged over the carriers in all of a band edge's valleys at 300 K, with one relaxation time. Below, k is in the reciprocal axes of the conventional cell. The figures in these notes are only a guide, and aren't given as values.", "In reality an actinide's 5f bands are much changed by spin–orbit coupling and by correlation, which are left out, so the figures for any edge that is made of them are only a rough guide.", "The remaining notes are on the crystal's structure and ground state.", "Few compounds of Pa have been made, so a missing competing phase is likelier than usual.", "r²SCAN leaves the 4f electron of trivalent Ce at the Fermi level, which can make an insulator a metal. A partly filled 4f shell has several states in r²SCAN, and a calculation can end in one that is up to 0.1 eV per atom above the lowest.", "The ground state's two gaps alone don't show whether spin–orbit coupling has inverted the bands.", "Beside the open 4f shell of trivalent Ce, Eu or Yb, the gap in r²SCAN usually opens at the 4f levels, and was 4 to 8 times too narrow in our tests on five oxides.", "r²SCAN can choose the wrong magnetic order, or give one to a crystal that really has none."], "caution": "Some of these results are doubtful; see the notes after them.", "structure": {"cell": {"a": 6.317, "b": 6.513, "c": 7.678, "alpha": 90.68, "beta": 106.82, "gamma": 99}, "sites": [["Ce", "2i", 0.2293, 0.2912, 0.0535], ["Ni", "2i", 0.2419, 0.7274, 0.3251], ["Pa", "2i", 0.2273, 0.3048, 0.555], ["S", "2i", 0.0318, 0.9819, 0.276], ["S", "2i", 0.0339, 0.5352, 0.7494], ["S", "2i", 0.4531, 0.7145, 0.606], ["S", "2i", 0.4559, 0.7308, 0.1375]], "relaxed_in": "r²SCAN", "starting_structure": "a calculated one from the Alexandria database"}, "values": {"electron_mass_mₑ": null, "hole_mass_mₑ": null}, "ground_state": {"method": "r²SCAN", "program": "dft", "energy_above_hull_meV_per_atom": 47, "magnetic_order": "ferromagnetic", "kind_of_order_is_decided_in_this_method": false}, "notes_on_the_results": {"notes": ["Electrons, whose edge lies at Γ: 1.68 mₑ at 27° from b, 2.28 at 16° from [01−1] and 11.0 at 11° from the normal to the bc plane, with a harmonic mean of 2.66. Their density-of-states mass, that of one band with both spins which would hold as many carriers as all their valleys do, is 3.75 mₑ. At the edge's own wavevector, the next band of its spin lies 0.40 eV higher. Among the states within 0.1 eV of the edge, that vertical distance falls to about 0.27 eV. The other spin's edge lies about 0.06 eV higher.", "Holes, whose edge lies at a point near k = (0.18, 0.01, −0.45): 0.66 mₑ at 3° from b, 5.87 at 3° from the normal to the bc plane and 18.7 along c, with a harmonic mean of 1.73. Their density-of-states mass, that of one band with both spins which would hold as many carriers as all their valleys do, is 3.20 mₑ. At the edge's own wavevector, the next band of its spin lies 0.16 eV lower. Among the states within 0.1 eV of the edge, that vertical distance falls to zero. The other spin's edge lies about 0.08 eV lower.", "With a gap under 0.1 eV the masses are unsure, since a slight error in the levels could close it, or change a light mass greatly.", "The remaining notes are on the crystal's structure and ground state.", "The crystal's relaxation began in space group P2_1/m with 14 atoms in the primitive cell, and didn't keep that symmetry.", "The magnetic order is undecided, since the lowest states are too close to rank with confidence."]}, "run_times": {"this_property": ["r²SCAN single point with band energies, 6 runs (14 atoms, 320 k-points, spin-polarised): from 68 s (bands at 2 k-points) to 2.7 min (bands at 320 k-points) on 16 vCPUs (Intel Xeon), summing to 12 min.", "BoltzTraP2, band interpolation and Boltzmann transport (14 atoms, 13 bands, 633 irreducible k-points): 10 s on 4 vCPUs (AMD EPYC).", "Together these used 3.2 vCPU-hours."]}}